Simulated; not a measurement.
{"formula": "La2YbSnO6", "space_group": "R-3", "property": "spin–orbit splittings at the band edges", "method": {"name": "r²SCAN with spin–orbit coupling", "program": "dft", "known_error": "In our tests on 11 semiconductors with no atom heavier than tellurium, r²SCAN's split-off energies were typically 5% under the measured ones (in Carrier and Wei, arXiv:cond-mat/0403409), while its gaps are usually too narrow, and its spin splittings have had only one test against measurement (Sakano et al., arXiv:1205.3005)."}, "notes": ["The bands, and so the gap, were made self-consistent with spin–orbit coupling, with no atom moved.", "The remaining notes are on the crystal's structure and ground state.", "r²SCAN binds trivalent Yb too weakly, by about 0.6 eV for each Yb atom beyond its usual error, and divalent YbCl₂ by 0.4, in our tests against measurement.", "r²SCAN puts ytterbium's filled 4f states too high, so the real gap may be much wider than r²SCAN's.", "With spin–orbit coupling a gap in r²SCAN is usually too narrow, so it needn't be nearer the real one than the gap without."], "values": {"r²SCAN_gap_without_the_coupling_eV": 0.3, "r²SCAN_gap_with_the_coupling_eV": 0.0}, "structure": {"cell": {"a": 5.966, "c": 14.16}, "sites": [["La", "6c", 0, 0, 0.2623], ["Yb", "3a", 0, 0, 0], ["Sn", "3b", 0, 0, 0.5], ["O", "18f", 0.0302, 0.4113, 0.2519]], "relaxed_in": "r²SCAN", "starting_structure": "a calculated one from the Alexandria database"}, "ground_state": {"method": "r²SCAN", "program": "dft", "energy_above_hull_meV_per_atom": 109, "magnetic_order": "none"}, "notes_on_the_results": {"notes": ["With the coupling any gap is under 0.05 eV in this functional, so there are no band edges to tell of.", "The remaining notes are on the crystal's structure and ground state.", "Spin–orbit coupling takes the ground state's density of states at the Fermi level from 0.00 to 0.67 per eV per atom."]}, "run_times": {"this_property": ["r²SCAN+SOC single point with band energies (10 atoms, 5×5×5 k-mesh, with a search for the band edges over many further k-points): 28 s on 16 vCPUs (Intel Xeon)."]}}